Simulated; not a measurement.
{"material": "GaSe-type Ga₂SeTe (Te–Ga–Ga–Se from the bottom) on ZrSe₂, parallel", "series": ["One layer on ZrSe₂, parallel, on a common lattice: the upper layer changes", "GaSe-type Ga₂SeTe (Te–Ga–Ga–Se from the bottom) on one layer, parallel, on a common lattice: the lower layer changes"], "method": "Plane-wave PAW DFT in VASP, with static nuclei and a dipole correction, for a free-standing stack. It's relaxed in r²SCAN+rVV10 at 480 eV and 12×12 k-points, and again in each of rev-vdW-DF2, optB86b-vdW and LDA, on that method's own lattice. The layers are strained to one lattice, at which their tensions cancel, so there is no moiré. HSE06-D3(BJ) gives single points on the r²SCAN+rVV10 structures, at 350 eV and 9×9 k-points. Levels are generalised Kohn–Sham ones, on the mesh and the lines of symmetry, or for HSE06 on its mesh and at the main method's edges and valleys. Spin–orbit coupling is left out unless it's named, and starts with spin were tried in r²SCAN+rVV10. Each layer's type of structure is assumed, and it may never have been made in that form. The whole upper layer is shifted along the cell's long diagonal, and at each shift only its mean place in the plane is held. Each stacking keeps its symmetry, which in the hollows is threefold. Barriers and stresses are read from a Fourier series through those energies and slopes. Real bilayers switch by moving their walls, so the barrier gives no coercive field. Where a gap is closed, or so small that the smearing lets charge cross it, those k-points are too few. So unless a doubt says otherwise, the levels there, and any step and moved electrons, are from single points with 30×30 k-points and a smearing of 0.01 eV. Two hollows whose steps are subtracted share those settings. A stacking's energy is also from those points if both it and the first hollow have one. The structures, modes, binding energies, sliding curves and barriers keep the usual settings. The FFT grids are set by hand, so that compared runs share them, and VASP warns wherever one is under its accurate size.", "definitions": "In the eclipsed stacking the facing anions lie over each other, and the hollow ones are a third and two thirds of the cell's long diagonal from it. A stacking's letters are its planes' sites from the bottom, with capitals for the anions and a space between layers. Two layers are parallel if the sites run the same way from the first plane of each to its second. The binding energy is against the layers alone on the same lattice, per area of one interface, and a spacing is between the facing planes of atoms. The potential's step is the electrostatic potential in the vacuum above less that below, and so is positive where the dipole points up. An electron's vacuum level is that much higher below than above. The polarisation is the dipole per area, which is ε₀ times the step. The moved electrons are those that cross the middle of a gap as the layers are put together.", "known_errors": ["Against measurements, r²SCAN+rVV10's mean absolute error, as a share of their mean, is 16% for the steps of BN's and four dichalcogenides' parallel stacks of 2 to 6 layers (chiefly Wang et al., arXiv:2108.07659, and Cao et al., arXiv:2407.20303; 14 values, mostly too low; 18% in changes between like cases, with 13 of 16 the right way; mark met); 2.8% for a BN bilayer's steps up to 1.7 GPa (arXiv:2609.30491; 5 values, mostly too high; 13% in changes between like cases, with 10 of 10 the right way; mark met); 6% for the splittings at K between the layers of WSe₂ (2 values; 36% in changes between like cases, with 1 of 1 the right way; mark met); 7% for bilayers' shear modes (10 values, mostly too low; 29% in changes between like cases, with 4 of 4 the right way; mark met); 6% for their breathing modes (7 values, mostly too low; 48% in changes between like cases, with 5 of 5 the right way; mark met); 51% for a shear wall's width in WS₂ (Weston et al., arXiv:1911.12664, who don't define it; 1 value, too high; mark missed); 0.3% for hexagonal layers' lattice constants, against their bulk crystals' (11 values, mostly too high; 2.2% in changes between like cases, with 53 of 53 the right way; mark met); 1.6% for the distances between layers' middles, against their bulk crystals' (13 values, mostly too high; 3.4% in changes between like cases, with 67 of 67 the right way; mark met). The marks are our own, and were set beforehand.", "Barriers and binding energies weren't checked against measurements. In an early sample of these bilayers, the bridge's energy differs from the RPA's by 6% (40 cases, and 30% at worst) in r²SCAN+rVV10, and by 77% (40 cases, mostly above, and 124% at worst) in HSE06-D3(BJ). Neither the RPA nor HSE06-D3(BJ) has its own spacings, on which that energy depends steeply.", "The LDA has no long-range dispersion. Its binding energies in an early sample of bilayers differ from r²SCAN+rVV10's by 34% (144 cases, mostly below, and 50% at worst).", "In an early sample, Quantum ESPRESSO differs from VASP by 7% (47 cases, mostly below, and at worst −9.9 against +1.9 mV) in the step, and 11% (56 cases, mostly below, and 18% at worst) in the bridge's energy. Each such percentage is the sum of the differences' sizes over the sum of the values'. A later case can differ by more than the sample's worst.", "A Janus layer's own step differs between the codes through Quantum ESPRESSO's potentials, which were made for PBE. In one MoSSe layer its step is 11% under VASP's with PseudoDojo's and 5% over with SG15's, while harder potentials move VASP's by under 2%.", "Band edges and gaps weren't checked against measurements. These methods' gaps, HSE06's included, are usually under a free layer's quasiparticle gap."], "doubts": ["Some of these results are doubtful; see the notes after them."], "layers_from_the_bottom": [{"layer": "ZrSe₂", "structure": "octahedral (T)", "r²SCAN+rVV10": {"own_lattice_constant_A": 3.791, "strain_percent": 1.65, "size_of_its_own_step_V": 0.0}}, {"layer": "GaSe-type Ga₂SeTe (Te–Ga–Ga–Se from the bottom)", "structure": "of GaSe's type", "r²SCAN+rVV10": {"own_lattice_constant_A": 3.914, "strain_percent": -1.54, "size_of_its_own_step_V": 0.336}}], "symmetry": "The two hollow stackings aren't related by symmetry, so they can differ in energy, and their dipoles needn't be opposite.", "lattice_constant_A": {"r²SCAN+rVV10": 3.854, "rev-vdW-DF2": 3.856, "optB86b-vdW": 3.848, "LDA": 3.789}, "binding_energy_in_the_lower_hollow_meV_per_A2": {"r²SCAN+rVV10": 16.69, "LDA": 13.59}, "stackings": {"first hollow": {"sites": "AbC AbbA", "spacing_A": {"r²SCAN+rVV10": 3.303, "rev-vdW-DF2": 3.173, "optB86b-vdW": 3.175, "LDA": 3.008}, "potential's_step_mV": {"r²SCAN+rVV10": -200.3, "HSE06-D3(BJ)": -236.5}, "upward_force_left_on_the_upper_layer_eV_per_A_per_cell": {"HSE06-D3(BJ)": -0.135}, "electrons_moved_up_1e12_per_cm2": {"r²SCAN+rVV10": [-3.54]}, "shear_mode_of_rigid_layers_per_cm": {"r²SCAN+rVV10": 14.4, "optB86b-vdW": 15.5, "LDA": 17.6}, "breathing_mode_of_rigid_layers_per_cm": {"r²SCAN+rVV10": 26.8, "rev-vdW-DF2": 28.3, "optB86b-vdW": 28.2, "LDA": 31.4}, "gap_eV": {"r²SCAN+rVV10": 0.131, "rev-vdW-DF2": -0.037, "rev-vdW-DF2 with spin–orbit coupling": -0.235, "optB86b-vdW": -0.04, "LDA": -0.111, "HSE06": 0.466}, "valence_and_conduction_edges_against_the_vacuum_above_eV": {"r²SCAN+rVV10": [-5.464, -5.333], "rev-vdW-DF2": [-5.3, -5.337], "rev-vdW-DF2 with spin–orbit coupling": [-5.015, -5.251], "optB86b-vdW": [-5.241, -5.281], "LDA": [-5.183, -5.294], "HSE06": [-5.661, -5.195]}, "their_places": {"r²SCAN+rVV10": ["Γ, with 0% and 100% on the layers from the bottom", "M, with 99% and 1% on the layers from the bottom"], "rev-vdW-DF2 with spin–orbit coupling": ["Γ, with 1% and 99% on the layers from the bottom", "M, with 98% and 2% on the layers from the bottom"], "HSE06": ["Γ, with 0% and 100% on the layers from the bottom", "M, with 99% and 1% on the layers from the bottom"]}}, "second hollow": {"sites": "AbC BccB", "energy_over_the_first_hollow_meV_per_cell": {"r²SCAN+rVV10": 13.23, "LDA": 25.57, "HSE06-D3(BJ)": 27.11}, "spacing_A": {"r²SCAN+rVV10": 3.408, "rev-vdW-DF2": 3.293, "optB86b-vdW": 3.29, "LDA": 3.157}, "potential's_step_mV": {"r²SCAN+rVV10": -275.8, "HSE06-D3(BJ)": -295.7}, "upward_force_left_on_the_upper_layer_eV_per_A_per_cell": {"HSE06-D3(BJ)": -0.127}, "electrons_moved_up_1e12_per_cm2": {"r²SCAN+rVV10": [-1.99]}, "shear_mode_of_rigid_layers_per_cm": {"r²SCAN+rVV10": 11.0, "optB86b-vdW": 11.6, "LDA": 11.7}, "breathing_mode_of_rigid_layers_per_cm": {"r²SCAN+rVV10": 26.4, "rev-vdW-DF2": 27.7, "optB86b-vdW": 27.8, "LDA": 29.6}, "gap_eV": {"r²SCAN+rVV10": 0.054, "rev-vdW-DF2": -0.058, "rev-vdW-DF2 with spin–orbit coupling": -0.256, "optB86b-vdW": -0.076, "LDA": -0.131, "HSE06": 0.403}, "valence_and_conduction_edges_against_the_vacuum_above_eV": {"r²SCAN+rVV10": [-5.454, -5.4], "rev-vdW-DF2": [-5.284, -5.342], "rev-vdW-DF2 with spin–orbit coupling": [-4.998, -5.254], "optB86b-vdW": [-5.225, -5.301], "LDA": [-5.176, -5.307], "HSE06": [-5.649, -5.246]}, "their_places": {"r²SCAN+rVV10": ["Γ, with 0% and 100% on the layers from the bottom", "M, with 99% and 1% on the layers from the bottom"], "rev-vdW-DF2 with spin–orbit coupling": ["Γ, with 2% and 98% on the layers from the bottom", "M, with 98% and 2% on the layers from the bottom"], "HSE06": ["Γ, with 0% and 100% on the layers from the bottom", "M, with 99% and 1% on the layers from the bottom"]}}, "bridge": {"sites": "midway between the hollows", "energy_over_the_first_hollow_meV_per_cell": {"r²SCAN+rVV10": 20.95, "LDA": 30.71, "HSE06-D3(BJ)": 38.49}, "spacing_A": {"r²SCAN+rVV10": 3.457, "LDA": 3.195}, "potential's_step_mV": {"r²SCAN+rVV10": -219.3, "HSE06-D3(BJ)": -249.7}, "upward_force_left_on_the_upper_layer_eV_per_A_per_cell": {"HSE06-D3(BJ)": -0.125}}, "eclipsed": {"sites": "AbC CaaC", "energy_over_the_first_hollow_meV_per_cell": {"r²SCAN+rVV10": 79.0, "LDA": 87.96, "HSE06-D3(BJ)": 139.94}, "spacing_A": {"r²SCAN+rVV10": 3.948, "rev-vdW-DF2": 3.828, "optB86b-vdW": 3.825, "LDA": 3.734}, "potential's_step_mV": {"r²SCAN+rVV10": -168.6, "HSE06-D3(BJ)": -203.0}, "upward_force_left_on_the_upper_layer_eV_per_A_per_cell": {"HSE06-D3(BJ)": -0.106}}}, "sliding_between_the_hollows": {"change_in_the_step_from_the_first_to_the_second_mV": {"r²SCAN+rVV10": -75.5, "HSE06-D3(BJ)": -59.2}, "half_the_change_in_polarisation_pC_per_m": {"r²SCAN+rVV10": 0.334, "HSE06-D3(BJ)": 0.262}, "methods_agree_on_that_change's_sign": "too small to tell in some", "methods_agree_on_the_lower_hollow": "yes", "barrier_from_the_lower_hollow_meV_per_cell": {"r²SCAN+rVV10": 21.43, "LDA": 32.43}, "barrier_from_the_lower_hollow_meV_per_A2": {"r²SCAN+rVV10": 1.666, "LDA": 2.609}, "barrier_from_the_higher_hollow_meV_per_cell": {"r²SCAN+rVV10": 8.2, "LDA": 7.08}, "largest_shear_stress_out_of_the_lower_hollow_MPa": {"r²SCAN+rVV10": 354.0, "LDA": 517.0}}, "r²SCAN+rVV10_along_the_long_diagonal": {"shift_from_the_eclipsed_stacking_A": [0.0, 1.113, 2.225, 2.781, 3.338, 3.894, 4.45, 5.563], "energy_meV_per_cell": [79.0, 49.61, 0.0, 10.57, 20.95, 18.79, 13.23, 51.42], "spacing_A": [3.948, 3.672, 3.303, 3.379, 3.457, 3.445, 3.408, 3.69], "potential's_step_mV": [-168.6, -171.3, -200.3, -198.4, -219.3, -254.0, -275.8, -193.8]}, "r²SCAN+rVV10_structure_in_the_first_hollow": {"cell_A": [[3.3377, -1.927, 0.0], [3.3377, 1.927, 0.0], [0.0, 0.0, 26.0]], "fractional_positions": {"Se": "0.0000 0.0000 0.2826; 0.6667 0.6667 0.4012; 0.0000 0.0000 0.7167", "Zr": "0.3333 0.3333 0.3418", "Te": "0.0000 0.0000 0.5282", "Ga": "0.3333 0.3333 0.5804; 0.3333 0.3333 0.6738"}}, "notes_on_the_results": {"doubts": ["In r²SCAN+rVV10, rev-vdW-DF2, rev-vdW-DF2 with spin–orbit coupling, optB86b-vdW and LDA the gap in the first hollow is under 0.15 eV, or closed (bands that overlap can show as a negative gap, or as a small positive one). So small a gap is rough, since the k-mesh and the smearing can move it by a few hundredths of an eV or more.", "In r²SCAN+rVV10, rev-vdW-DF2, rev-vdW-DF2 with spin–orbit coupling, optB86b-vdW and LDA the gap in the second hollow is under 0.15 eV, or closed (bands that overlap can show as a negative gap, or as a small positive one). So small a gap is rough, since the k-mesh and the smearing can move it by a few hundredths of an eV or more."]}, "run_times": ["r²SCAN+rVV10 relaxation in VASP, 10 runs (3 to 4 atoms): 80 to 810 s each on 8 vCPUs (AMD EPYC, Intel Xeon).", "r²SCAN+rVV10 relaxation in VASP, 10 runs (4 to 7 atoms): 425 to 1,569 s each on 16 vCPUs (AMD EPYC, Intel Xeon).", "r²SCAN+rVV10 single point and bands in VASP, 4 runs (7 atoms): 303 to 910 s each on 32 vCPUs (Intel Xeon).", "r²SCAN+rVV10 single points in VASP, 2 runs (7 atoms): 1,136 to 2,584 s each on 16 vCPUs (AMD EPYC).", "r²SCAN+rVV10 single points in VASP (7 atoms): 510 s on 32 vCPUs (AMD EPYC).", "rev-vdW-DF2 relaxation in VASP, 13 runs (3 to 7 atoms): 60 to 573 s each on 8 vCPUs (AMD EPYC, Intel Xeon).", "rev-vdW-DF2 single points in VASP (7 atoms): 158 s on 16 vCPUs (AMD EPYC).", "rev-vdW-DF2 relaxation in VASP, 5 runs (7 atoms): 428 to 618 s each on 16 vCPUs (AMD EPYC, Intel Xeon).", "rev-vdW-DF2 single point and bands in VASP, 2 runs (7 atoms): 161 to 312 s each on 16 vCPUs (AMD EPYC, Intel Xeon).", "rev-vdW-DF2 single point and bands with spin–orbit coupling in VASP, 4 runs (7 atoms): 507 to 1,595 s each on 32 vCPUs (AMD EPYC, Intel Xeon).", "rev-vdW-DF2 single point and bands in VASP, 2 runs (7 atoms): 239 to 253 s each on 32 vCPUs (Intel Xeon).", "rev-vdW-DF2 single points in VASP, 2 runs (7 atoms): 690 to 996 s each on 8 vCPUs (AMD EPYC, Intel Xeon).", "rev-vdW-DF2 single points in VASP (7 atoms): 250 s on 32 vCPUs (AMD EPYC).", "optB86b-vdW relaxation in VASP, 13 runs (3 to 7 atoms): 48 to 564 s each on 8 vCPUs (AMD EPYC, Intel Xeon).", "optB86b-vdW single points in VASP (7 atoms): 156 s on 16 vCPUs (AMD EPYC).", "optB86b-vdW relaxation in VASP, 5 runs (7 atoms): 367 to 575 s each on 16 vCPUs (AMD EPYC, Intel Xeon).", "optB86b-vdW single point and bands in VASP, 2 runs (7 atoms): 170 to 194 s each on 16 vCPUs (AMD EPYC).", "optB86b-vdW single point and bands in VASP, 2 runs (7 atoms): 108 to 728 s each on 32 vCPUs (AMD EPYC, Intel Xeon).", "optB86b-vdW single points in VASP, 2 runs (7 atoms): 578 to 734 s each on 8 vCPUs (AMD EPYC, Intel Xeon).", "optB86b-vdW single points in VASP (7 atoms): 637 s on 32 vCPUs (Intel Xeon).", "LDA relaxation in VASP, 13 runs (3 to 7 atoms): 23 to 623 s each on 8 vCPUs (AMD EPYC, Intel Xeon).", "LDA single points in VASP (7 atoms): 125 s on 16 vCPUs (AMD EPYC).", "LDA relaxation in VASP, 5 runs (7 atoms): 519 to 1,119 s each on 16 vCPUs (AMD EPYC).", "LDA single point and bands in VASP, 2 runs (7 atoms): 185 to 203 s each on 16 vCPUs (AMD EPYC, Intel Xeon).", "LDA single point and bands in VASP, 2 runs (7 atoms): 91 to 321 s each on 32 vCPUs (AMD EPYC, Intel Xeon).", "LDA single points in VASP, 2 runs (7 atoms): 846 to 1,542 s each on 8 vCPUs (AMD EPYC).", "LDA single points in VASP (7 atoms): 280 s on 32 vCPUs (AMD EPYC).", "HSE06-D3(BJ) single point in VASP, 4 runs (7 atoms): 1,488 to 3,264 s each on 32 vCPUs (AMD EPYC).", "r²SCAN+rVV10 single points with spin in VASP, 2 runs (7 atoms): 442 to 542 s each on 16 vCPUs (AMD EPYC).", "r²SCAN+rVV10 single points of the layers, together and alone, in VASP (7 atoms): 350 s on 16 vCPUs (Intel Xeon).", "r²SCAN+rVV10 single points of the layers, together and alone, in VASP (7 atoms): 468 s on 32 vCPUs (AMD EPYC).", "r²SCAN+rVV10 relaxation in VASP (7 atoms): 712 s on 32 vCPUs (AMD EPYC)."]}